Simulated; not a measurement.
{"formula": "LiAgRuCl6", "space_group": "P-31c", "property": "magnetic ground state among collinear orders", "method": {"name": "r²SCAN", "program": "dft", "known_error": "On insulators without a U in our tests, it told rightly whether a magnet has a net moment or is an antiferromagnet in 124 of 135, missed measured ordered moments by 0.4 μB on average, and gave an order to 9 of 22 that really have none. Its competing phases and elements may have used any of our builds. Put on one zero, their energies agreed within 0.13 meV per atom in nine of ten, but about one magnetic run in fifty ended in another state."}, "notes": ["The moments are spins alone, and a site's is that within a sphere whose radius is about 0.4 of its atom's shortest bond. That holds only a third to three quarters of a 4d or 5d ion's spin."], "caution": "Some of these results are doubtful; see the notes after them.", "values": {"magnetic_order": "antiferromagnetic", "kind_of_order_is_decided_in_this_method": true, "net_moment_μB_per_formula_unit": 0.0, "site_moments_μB": {"Ru": [1.27, -1.27], "Cl": [0.05, -0.05]}, "list_of_orders": [{"order": "spins opposed in 2/3 of the Ru–Ru pairs at 6.25 Å and 1/3 at 6.80 Å", "energy_meV_per_magnetic_atom": -8.7}, {"order": "spins opposed in 2/3 of the Ru–Ru pairs at 6.25 Å and 2/3 at 6.80 Å", "energy_meV_per_magnetic_atom": -6.5}, {"order": "parallel spins", "energy_meV_per_magnetic_atom": 0}, {"order": "spins opposed in none of the Ru–Ru pairs at 6.25 Å and half at 6.80 Å", "energy_meV_per_magnetic_atom": 2.5}, {"order": "the ground state's order (spins opposed in none of the Ru–Ru pairs at 6.25 Å and all at 6.80 Å)", "energy_meV_per_magnetic_atom": 4.8}]}, "structure": {"cell": {"a": 6.26, "c": 11.584}, "sites": [["Li", "2c", "1/3", "2/3", 0.25], ["Ag", "2b", 0, 0, 0], ["Ru", "2d", "2/3", "1/3", 0.25], ["Cl", "12i", 0.0214, 0.3673, 0.6333]], "relaxed_in": "r²SCAN", "starting_structure": "a calculated one from the Alexandria database"}, "ground_state": {"method": "r²SCAN", "program": "dft", "energy_above_hull_meV_per_atom": 1}, "notes_on_the_results": {"notes": ["By their coarse meshes of k-points, the list's energies can be several meV off.", "Spins are parallel out to 6.26 Å, and opposed in all of the Ru–Ru pairs at 6.83 Å and in all at 9.26 Å. The spins form alternating (001) layers, 5.8 Å apart. With its spins parallel, the net moment is 2.00 μB per formula unit, which counts the spin outside the spheres too.", "This is the lowest state found from 13 collinear starts. The list's distances and energies, per Ru, are from rougher runs with fewer k-points, on the structure to which parallel spins first relaxed. With the two compared states relaxed and with the full k-points, this state lies 4.2 meV per Ru below parallel spins. The order that is lowest in the list ends 11.1 meV per Ru above this one. It seems to lack the change of structure that this one has. So that difference may be no coupling of the spins, and the pattern of the opposed spins is in doubt. The list leaves out the state without moments, which lies at +412.", "Parallel spins gain 12.8 meV per Ru on leaving the crystal's symmetry, under which the electrons share a degenerate level's orbitals equally. That comes from filling some of those orbitals rather than others, together with the distortion, and mostly from the filling if the atoms hardly move. The comparison of the orders allows for it.", "A distortion to a lower symmetry strains the crystal by up to 0.4% and shifts atoms by up to 0.03 Å, which is averaged out in the structure that is given. Before that averaging, Ru has 6 Cl (2 at 2.33, 2 at 2.34 and 2 at 2.36 Å).", "Without a U, the gap in r²SCAN of a compound with moments on an open d shell can be several times too narrow.", "The ground state leaves out spin–orbit coupling, which is strong on Ru, and can change or remove the moments, and with them the order and any gap."]}}